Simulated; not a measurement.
{"what": "the O 1s and In 3d XPS lines at a defect", "defect": "a vacancy of In", "passivant": "3 H", "place": "3.0 Å into the amorphous In₂O₃ from interface 1, amorphous In₂O₃ under amorphous HfO₂", "stack": "amorphous HfO₂ on amorphous In₂O₃", "model": "The clean cell has 250 atoms and is 11.0 × 11.0 Å in the plane. It repeats 14 Å of amorphous In₂O₃ and 12 Å of amorphous HfO₂, with no vacuum. The periodic stack has 14 Å of amorphous In₂O₃ and 12 Å of amorphous HfO₂, with two abrupt interfaces and no hydrogen. Both glasses were melted and quenched together, with walls to keep their cations from mixing, on the learned potential NEP89, and then annealed on the learned potential PET-MAD, while a restraint kept the layers from polarising along the normal. This one was chosen from 8 that r²SCAN relaxed, by their energies, gaps, built-in fields and odd coordinations. r²SCAN aged it by keeping whichever of 420 local disturbances lowered it without ordering the glass further, and relaxed its atoms and its period at a fixed area. It is one model of many possible local structures.", "method": "XPS binding energies by ΔSCF in VASP 6.6.1, with plane waves to 420 eV and PAW potentials, in the screened hybrid HSE06, the meta-GGA r²SCAN and the GGA PBEsol, each self-consistent. A binding energy is the total energy with one core electron taken from one atom, less the ground state's, with the atoms held. The valence electrons relax about the hole. The hole is spherical and has no spin, and the other core electrons are frozen, so there are no multiplets, spin–orbit splittings, satellites or widths. The structures were relaxed beforehand in our DFT code's HSE06. The runs have the one k-point (¼, ¼, ¼). The electron leaves the cell, and the hole's periodic images are removed by this study's own solution of Komsa and Pasquarello's model, with the layers' calculated optical permittivities. That leaves a lone hole at its nearest interface, with the thick layer on each side going on for ever, and with any layer of under 8.5 Å between them as it is. No layer has free carriers. The defect has the lowest form that a search found near its site, from starts that were built by rule or proposed by learned potentials. It's named as it was built, and its bonds show what it became. Only a few of the added and near atoms have a hole. Most near ones were picked for a bond to an added atom or for the largest change of their potential in our DFT code, so they aren't typical. Each charge has the spin that a search for lower electronic states found in our DFT code, and keeps it with the hole. Of the charges that stayed at the defect, those given are up to three that HSE06 has lowest as the Fermi level crosses the upper half of the gap of amorphous In₂O₃, with the one at its top, and the neutral one of a bare O vacancy. None under −4 was tried, and those over +4 only for some impurities and added protons. The defect's own images are removed by that model too, with static permittivities, and its cell is lined up with the clean stack at the far atoms. The PAW files are H, Hf_sv_GW, In_d and O. VASP's warning from BRMIX comes once, as a charged cell's run starts from neutral atoms' densities, and is harmless there. Where mixing didn't settle, a run went on by direct minimisation, and any error from FEXCP is that first try's.", "known_errors": "Against measurements, this study's HSE06 values (r²SCAN's at metals) were off on average by 0.32 eV (28.4%) in 55 shifts of atoms at interfaces or defects (with the right sign in 50 of the 51 of 0.3 eV or more), 0.33 eV (12.1%) in 16 shifts between layers (with the right sign in 16 of the 16 of 0.3 eV or more) and 0.42 eV (42% of a typical shift of 1 eV) in 38 lines counted from another element's or from a metal's Fermi level. Our marks are 25% with nine right signs in ten for each of the first two groups, and 0.5 eV for the third. By those, the first misses. Without GeO₂'s values, whose miss led us to change Ge's PAW file, the first group was 0.29 eV (26.6%) off, and the first misses. 49 more measured values have no calculated one. A measured peak's assignment to a bonding is itself often inferred, and some were measured on another shell, as Ga's and Ge's 3d. Of the shifts in the first two groups, O's 12 were 0.50 eV (32.1%) off; In's 2 were 0.20 eV (41%) off, too small. As a test of the frozen core, HSE06's shifts between gas molecules were set against all-electron ΔSCF in PySCF: O 1s was, on average over 15 shifts, 0.02 eV (1%) off; In 3d was, in one shift, within 0.01 eV (1%). In r²SCAN, a cell of twice the area moved six shifts in three clean stacks by up to 0.04 eV (4% of a shift of 1 eV), and a 4 × 4 mesh of k-points by up to 0.01. A shift between two layers includes this model's interface dipole. Its error can only be judged from the band offsets, which have the functional's own error too. Over this study's defects the size checks average 0.02, 0.03 and 0.07 eV at charges 0, ±1 and ±2 (about 9, 3 and 6% of the initial-state changes), though far-reaching forms have none. At ±3 and ±4, where few have one, the correction for the defect's images averages 0.4 eV (25%). No higher charge has one, so those are the least sure. ", "notes": ["With the defect in charge +6, 46 bonds beyond the defect's own atoms have formed or broken, so the changes include a rearrangement of the stack; the far atoms' levels scatter by up to 0.20 eV about the model of its charge (20% of a shift of 1 eV), so the correction and line-up that all its values share are less sure. ", "With the defect in charge +2, 6 bonds beyond the defect's own atoms have formed or broken, so the changes include a rearrangement of the stack.", "With the defect in charge 0, 18 bonds beyond the defect's own atoms have formed or broken, so the changes include a rearrangement of the stack."], "conventions": "A shift is positive where the binding energy is higher, and counts from a layer's mean line in the clean stack: O 1s and In 3d from that of the amorphous In₂O₃. A mean line is that of the layer's regular inner atoms, with their mean initial state and the mean screening of up to three of them. A shift's initial-state part is that of the core's Kohn–Sham level in the ground state, and its final-state part is the rest, which comes from how the hole is screened. Each binding energy is calculated as a difference from the same line in a gas, and put on an absolute scale by the measured O 1s at 539.9 eV in H₂O (as given in Huang, J. Chem. Theory Comput., 20, 7990, 2024). A shift uses no measured value. The valence edge of amorphous In₂O₃ is its bulk's, at the layer's middle in the clean stack, in each functional's own bands, and a crystal's includes spin–orbit coupling. Its distance from this cell's last filled level is our DFT code's, with r²SCAN's for PBEsol. A measurement from the Fermi level is higher by that level's height over the edge. An IAO charge is an atom's charge in our DFT code's intrinsic atomic orbitals, in HSE06, without the hole. Atoms keep their numbers in the clean stack. A depth counts from the plane that divides two layers, which an interface's own atoms can lie on either side of. Interface 1 is amorphous In₂O₃ under amorphous HfO₂. Interface 2 is amorphous In₂O₃ over amorphous HfO₂. Added atoms follow the last. A change is an atom's binding energy with the defect, less its own in the clean stack. Places in Å count from the defect's centre, with z across the layers. In the model of the images the defect is three Gaussian charges of either sign, at that centre and 4 Å above and below it, which add up to its own and are fitted to the far atoms' levels.", "mean_lines_of_the_clean_stack": [{"line": "In 3d", "layer": "amorphous In₂O₃", "inner_atoms": 30, "of_which_a_hole_counts_in_the_mean": 3, "shift_eV": "the zero", "In 3d binding energy from the valence edge of amorphous In₂O₃, less that of gaseous InCl₃ from the vacuum, eV": {"HSE06": -11.24, "r²SCAN": -10.57, "PBEsol": -10.33}, "standard_deviation_of_their_initial_state_shifts_in_PBEsol_eV": 0.19, "slope_of_the_layer's_initial_state_shifts_along_z_in_PBEsol_eV_per_nm": -0.18, "part of the line that is screening by the other layers, in the continuum model, eV": 0.0}, {"line": "O 1s", "layer": "amorphous In₂O₃", "inner_atoms": 43, "of_which_a_hole_counts_in_the_mean": 3, "shift_eV": "the zero", "O 1s binding energy from the valence edge of amorphous In₂O₃, eV": {"HSE06": 527.44, "r²SCAN": 528.15, "PBEsol": 528.51}, "standard_deviation_of_their_initial_state_shifts_in_PBEsol_eV": 0.33, "slope_of_the_layer's_initial_state_shifts_along_z_in_PBEsol_eV_per_nm": -0.18, "part of the line that is screening by the other layers, in the continuum model, eV": 0.0}, {"line": "O 1s", "layer": "amorphous HfO₂", "inner_atoms": 40, "of_which_a_hole_counts_in_the_mean": 3, "shift_eV": {"HSE06": 0.18, "r²SCAN": 0.19, "PBEsol": 0.23}, "O 1s binding energy from the valence edge of amorphous In₂O₃, eV": {"HSE06": 527.63, "r²SCAN": 528.35, "PBEsol": 528.74}, "standard_deviation_of_their_initial_state_shifts_in_PBEsol_eV": 0.23, "slope_of_the_layer's_initial_state_shifts_along_z_in_PBEsol_eV_per_nm": 0.0, "part of the line that is screening by the other layers, in the continuum model, eV": 0.0}], "the_same_atoms_in_the_clean_stack": [{"atom": "O87", "place": "3.0 Å into the amorphous In₂O₃ from interface 1", "bonds_angstrom": {"In47": 2.108, "In15": 2.121, "In29": 2.13, "In12": 2.358}, "iao_charge": -0.82, "O 1s shift, eV": {"HSE06": -0.22, "r²SCAN": -0.21, "PBEsol": -0.17}, "parts_of_PBEsol's_shift_eV": {"initial_state": -0.25, "final_state": 0.08}}, {"atom": "O220", "place": "2.9 Å into the amorphous In₂O₃ from interface 1", "bonds_angstrom": {"In3": 2.048, "In21": 2.128, "In12": 2.181}, "bond_angles_degrees": [103, 118, 128], "iao_charge": -0.84, "O 1s shift, eV": {"HSE06": -0.75, "r²SCAN": -0.72, "PBEsol": -0.67}, "parts_of_PBEsol's_shift_eV": {"initial_state": -0.69, "final_state": 0.02}}, {"atom": "O61", "place": "3.3 Å into the amorphous In₂O₃ from interface 1", "bonds_angstrom": {"In5": 2.104, "In7": 2.248, "In12": 2.264, "In24": 2.47}, "iao_charge": -0.83, "O 1s shift, eV": {"HSE06": -0.73, "r²SCAN": -0.72, "PBEsol": -0.66}, "parts_of_PBEsol's_shift_eV": {"initial_state": -0.49, "final_state": -0.17}}, {"atom": "In21", "place": "2.2 Å into the amorphous In₂O₃ from interface 1", "bonds_angstrom": {"O220": 2.128, "O225": 2.138, "O130": 2.149, "O104": 2.187, "O89": 2.208, "O113": 2.329}, "iao_charge": 1.2, "In 3d shift, eV": {"HSE06": -0.54, "r²SCAN": -0.51, "PBEsol": -0.45}, "parts_of_PBEsol's_shift_eV": {"initial_state": -0.48, "final_state": 0.03}}], "with_the_defect": [{"charge": "+6", "net_spin_moment_mu_B": 0, "Fermi levels at which our DFT code's HSE06 has it lowest of the charges that stayed at the defect, in eV over the valence edge of amorphous In₂O₃ where that layer comes nearest, in a gap of 2.04 eV": [0.0], "place": "3.0 Å into the amorphous In₂O₃ from interface 1", "new_bonds_angstrom": {"In2–O216": 2.43, "In8–O223": 2.17, "In11–O83": 2.19, "In13–O174": 2.3, "In15–O57": 2.22, "In16–O74": 2.29, "In16–O184": 2.17, "In21–O111": 2.32, "In23–O67": 2.42, "In23–O78": 2.17, "In28–O92": 2.39, "In28–O125": 2.2, "In29–O107": 2.45, "In29–O111": 2.38, "In33–O242": 2.34, "In42–O209": 2.29, "In44–O111": 2.33, "In49–O54": 2.25, "In49–O223": 2.32, "In50–O240": 2.22, "In51–O127": 2.13, "In51–O240": 2.21, "O57–H253": 0.99, "O61–H252": 0.96, "O107–O197": 1.46, "O111–O130": 1.42, "O130–O220": 1.42, "Hf138–O227": 2.36, "Hf139–O250": 2.5, "Hf168–O244": 2.53}, "broken_bonds_angstrom": {"In1–O57": 3.09, "In2–O79": 3.29, "In7–O61": 3.42, "In8–O112": 3.35, "In14–O54": 3.29, "In15–O111": 4.19, "In17–O126": 2.75, "In19–O209": 2.91, "In20–O117": 3.11, "In21–O130": 2.82, "In23–O109": 3.16, "In23–O111": 5.04, "In28–O67": 2.93, "In28–O122": 2.73, "In29–O130": 3.47, "In32–O83": 3.1, "In34–O86": 2.72, "In37–O223": 3.54, "In37–O240": 3.19, "In39–O125": 3.62, "In42–O81": 2.82, "In44–O130": 3.19, "In45–O223": 4.14, "In46–O57": 3.05, "In49–O194": 3.17, "In50–O78": 2.67, "In51–O111": 5.53, "In51–O128": 3.23, "O113–Hf142": 3.04, "O129–Hf131": 3.32, "Hf138–O184": 3.19, "Hf169–O183": 3.38}, "atoms_with_a_hole": [{"atom": "O87", "which": "bonded to the added H", "place": "3.1 Å into the amorphous In₂O₃ from interface 1", "bonds_angstrom": {"H251": 0.982, "In29": 2.186, "In15": 2.225, "In47": 2.281}, "iao_charge": -0.74, "O 1s shift, eV": {"HSE06": 2.75, "r²SCAN": 2.7, "PBEsol": 2.48}, "parts_of_PBEsol's_shift_eV": {"initial_state": 1.72, "final_state": 0.76}, "change_eV": {"HSE06": 2.97, "r²SCAN": 2.91, "PBEsol": 2.65}, "parts_of_PBEsol's_change_eV": {"initial_state": 1.97, "final_state": 0.68}}, {"atom": "O220", "which": "3.6 Å from the defect's centre", "place": "3.1 Å into the amorphous In₂O₃ from interface 1", "bonds_angstrom": {"O130": 1.418, "In3": 2.201, "In21": 2.217}, "bond_angles_degrees": [99, 118, 126], "iao_charge": -0.41, "O 1s shift, eV": {"HSE06": 3.22, "r²SCAN": 3.09, "PBEsol": 2.94}, "parts_of_PBEsol's_shift_eV": {"initial_state": 2.61, "final_state": 0.33}, "change_eV": {"HSE06": 3.97, "r²SCAN": 3.81, "PBEsol": 3.62}, "parts_of_PBEsol's_change_eV": {"initial_state": 3.3, "final_state": 0.32}}, {"atom": "O61", "which": "bonded to the added H", "place": "2.7 Å into the amorphous In₂O₃ from interface 1", "bonds_angstrom": {"H252": 0.963, "In24": 2.167, "In5": 2.271}, "bond_angles_degrees": [94, 109, 118], "iao_charge": -0.79, "O 1s shift, eV": {"HSE06": 2.12, "r²SCAN": 2.11, "PBEsol": 1.95}, "parts_of_PBEsol's_shift_eV": {"initial_state": 1.0, "final_state": 0.95}, "change_eV": {"HSE06": 2.85, "r²SCAN": 2.83, "PBEsol": 2.61}, "parts_of_PBEsol's_change_eV": {"initial_state": 1.49, "final_state": 1.12}}, {"atom": "In21", "which": "4.3 Å from the defect's centre", "place": "2.1 Å into the amorphous In₂O₃ from interface 1", "bonds_angstrom": {"O89": 2.106, "O104": 2.126, "O113": 2.14, "O225": 2.177, "O220": 2.217, "O111": 2.322}, "iao_charge": 1.21, "In 3d shift, eV": {"HSE06": 0.81, "r²SCAN": 0.81, "PBEsol": 0.78}, "parts_of_PBEsol's_shift_eV": {"initial_state": 0.74, "final_state": 0.04}, "change_eV": {"HSE06": 1.35, "r²SCAN": 1.31, "PBEsol": 1.23}, "parts_of_PBEsol's_change_eV": {"initial_state": 1.22, "final_state": 0.01}}], "near_atoms_angstrom": {"H251": [0.41, 0.72, -0.22], "O87": [0.99, -0.07, -0.1], "O111": [-1.48, -1.33, 0.36], "In29": [0.49, -1.2, 1.7], "H252": [-1.36, 1.67, 0.37], "O130": [-2.19, -0.32, -0.32], "O61": [-0.58, 2.22, 0.27], "O107": [-0.49, 0.83, 2.64], "In15": [1.96, -0.8, -1.97], "O112": [0.63, -2.99, 0.62], "In47": [3.01, 0.73, 0.6], "In44": [-0.71, -3.06, -1.0], "H253": [2.01, -2.68, -0.17], "O88": [2.93, 1.23, -1.45], "In24": [0.5, 2.77, 2.08], "O96": [0.57, -2.45, -2.54], "O84": [2.24, 2.71, 0.77], "O220": [-3.56, -0.59, -0.06], "O57": [2.72, -2.56, -0.84], "In21": [-3.35, -2.59, 0.88], "In5": [-1.2, 4.35, -0.19], "In8": [1.96, -4.23, -2.19], "In18": [1.47, -4.78, 1.35], "O91": [3.44, -3.98, 1.65]}, "PBEsol's initial-state changes of the near atoms' lines, with no hole, eV": {"O87 1s": 1.97, "O111 1s": 2.91, "In29 3d": 1.23, "O130 1s": 5.1, "O61 1s": 1.49, "O107 1s": 3.36, "O112 1s": 0.79, "In47 3d": 1.03, "In44 3d": 0.88, "O88 1s": 0.76, "In24 3d": 0.79, "O96 1s": 0.8, "O84 1s": 1.01, "O220 1s": 3.3, "O57 1s": 1.54, "In5 3d": 0.49, "In8 3d": 0.53, "In18 3d": 0.8, "O91 1s": 1.07}}, {"charge": "+2", "net_spin_moment_mu_B": 0, "place": "3.5 Å into the amorphous In₂O₃ from interface 1", "new_bonds_angstrom": {"In13–O174": 2.33, "O107–O197": 1.46, "O111–H253": 0.99, "O130–H252": 0.97, "Hf138–O227": 2.62, "Hf139–O250": 2.75}, "broken_bonds_angstrom": {"In23–O111": 3.19, "O113–Hf142": 3.09, "O129–Hf131": 3.28, "Hf169–O183": 3.41}, "atoms_with_a_hole": [{"atom": "O87", "which": "3.1 Å from the defect's centre", "place": "3.0 Å into the amorphous In₂O₃ from interface 1", "bonds_angstrom": {"In29": 2.023, "In47": 2.04, "In15": 2.05}, "bond_angles_degrees": [106, 106, 143], "iao_charge": -0.84, "O 1s shift, eV": {"HSE06": -0.33, "r²SCAN": -0.32, "PBEsol": -0.27}, "parts_of_PBEsol's_shift_eV": {"initial_state": -0.49, "final_state": 0.22}, "change_eV": {"HSE06": -0.11, "r²SCAN": -0.11, "PBEsol": -0.1}, "parts_of_PBEsol's_change_eV": {"initial_state": -0.25, "final_state": 0.15}}, {"atom": "O220", "which": "bonded to the added H", "place": "3.2 Å into the amorphous In₂O₃ from interface 1", "bonds_angstrom": {"H251": 0.975, "In3": 2.077, "In21": 2.187}, "bond_angles_degrees": [102, 117, 121], "iao_charge": -0.79, "O 1s shift, eV": {"HSE06": 1.38, "r²SCAN": 1.37, "PBEsol": 1.23}, "parts_of_PBEsol's_shift_eV": {"initial_state": 0.31, "final_state": 0.92}, "change_eV": {"HSE06": 2.13, "r²SCAN": 2.09, "PBEsol": 1.9}, "parts_of_PBEsol's_change_eV": {"initial_state": 0.99, "final_state": 0.91}}, {"atom": "O61", "which": "3.0 Å from the defect's centre", "place": "3.1 Å into the amorphous In₂O₃ from interface 1", "bonds_angstrom": {"In5": 2.085, "In7": 2.192, "In24": 2.194}, "bond_angles_degrees": [95, 103, 104], "iao_charge": -0.83, "O 1s shift, eV": {"HSE06": -0.44, "r²SCAN": -0.43, "PBEsol": -0.37}, "parts_of_PBEsol's_shift_eV": {"initial_state": -0.3, "final_state": -0.07}, "change_eV": {"HSE06": 0.29, "r²SCAN": 0.29, "PBEsol": 0.29}, "parts_of_PBEsol's_change_eV": {"initial_state": 0.19, "final_state": 0.1}}, {"atom": "In21", "which": "3.2 Å from the defect's centre", "place": "2.2 Å into the amorphous In₂O₃ from interface 1", "bonds_angstrom": {"O225": 2.094, "O104": 2.148, "O113": 2.169, "O220": 2.187, "O89": 2.211, "O130": 2.211}, "iao_charge": 1.22, "In 3d shift, eV": {"HSE06": -0.02, "r²SCAN": -0.01, "PBEsol": 0.02}, "parts_of_PBEsol's_shift_eV": {"initial_state": -0.08, "final_state": 0.1}, "change_eV": {"HSE06": 0.52, "r²SCAN": 0.5, "PBEsol": 0.47}, "parts_of_PBEsol's_change_eV": {"initial_state": 0.39, "final_state": 0.08}}], "near_atoms_angstrom": {"H252": [0.37, -0.83, 0.42], "O111": [1.0, 0.38, -1.1], "H253": [1.21, 1.04, -0.4], "O130": [0.44, -1.65, 0.95], "O220": [-1.9, -0.48, 0.35], "H251": [-2.18, -0.41, -0.59], "O61": [1.71, 2.47, 0.4], "O87": [3.0, -0.57, 0.53], "In21": [-1.6, -2.43, 1.3], "In51": [0.6, 1.6, -2.73], "In44": [0.87, -3.26, -0.48], "O107": [1.13, 0.88, 3.17], "In15": [3.11, -0.55, -1.51], "In3": [-3.2, 0.85, 1.27], "In29": [2.39, -1.71, 2.1], "O128": [-0.36, 3.27, -1.54], "O226": [-3.43, -0.11, -1.97], "O217": [-3.69, 2.21, -0.19], "In39": [-2.53, -1.08, -3.58], "O121": [2.3, 3.03, -2.52], "In7": [3.57, 3.09, -0.59], "O120": [-4.72, -0.65, 0.84], "In46": [-4.58, -1.73, -0.91]}, "PBEsol's initial-state changes of the near atoms' lines, with no hole, eV": {"O111 1s": 0.24, "O130 1s": 1.18, "O220 1s": 0.99, "O61 1s": 0.19, "O87 1s": -0.25, "In21 3d": 0.39, "In51 3d": 0.13, "In44 3d": 0.39, "O107 1s": 2.69, "In15 3d": 0.02, "In3 3d": 0.42, "In29 3d": 0.38, "O128 1s": 0.15, "O226 1s": 0.47, "O217 1s": 0.21, "In39 3d": 0.3, "O121 1s": 0.12, "In7 3d": 0.03, "O120 1s": 0.2, "In46 3d": 0.25}}, {"charge": "0", "net_spin_moment_mu_B": 0, "Fermi levels at which our DFT code's HSE06 has it lowest of the charges that stayed at the defect, in eV over the valence edge of amorphous In₂O₃ where that layer comes nearest, in a gap of 2.04 eV": [1.35, 2.04], "place": "3.4 Å into the amorphous In₂O₃ from interface 1", "new_bonds_angstrom": {"In16–O184": 2.27, "In23–O78": 2.3, "In44–O111": 2.29, "In51–O61": 2.28, "O61–H252": 1.01, "O111–H251": 0.97, "O130–Hf139": 2.22, "Hf138–O227": 2.37, "Hf139–O250": 2.34, "Hf168–O244": 2.52, "Hf169–O218": 2.71, "O220–H253": 0.97}, "broken_bonds_angstrom": {"In15–O111": 3.16, "In20–O117": 2.94, "In23–O96": 2.75, "In23–O111": 3.17, "In24–O61": 3.17, "In39–O109": 2.73, "In42–O81": 2.85, "In44–O239": 3.38, "In51–O83": 3.05, "O129–Hf131": 3.07, "Hf138–O184": 2.97, "Hf139–O224": 3.98, "Hf139–O243": 3.53, "Hf166–O197": 3.23, "Hf169–O183": 3.42}, "atoms_with_a_hole": [{"atom": "O87", "which": "2.9 Å from the defect's centre", "place": "3.2 Å into the amorphous In₂O₃ from interface 1", "bonds_angstrom": {"In15": 2.036, "In29": 2.101, "In47": 2.112}, "bond_angles_degrees": [99, 102, 144], "iao_charge": -0.85, "O 1s shift, eV": {"HSE06": -0.39, "r²SCAN": -0.38, "PBEsol": -0.35}, "parts_of_PBEsol's_shift_eV": {"initial_state": -0.48, "final_state": 0.13}, "change_eV": {"HSE06": -0.17, "r²SCAN": -0.16, "PBEsol": -0.18}, "parts_of_PBEsol's_change_eV": {"initial_state": -0.24, "final_state": 0.06}}, {"atom": "O220", "which": "bonded to the added H", "place": "3.0 Å into the amorphous In₂O₃ from interface 1", "bonds_angstrom": {"H253": 0.969, "In3": 2.106, "In21": 2.198}, "bond_angles_degrees": [112, 116, 129], "iao_charge": -0.78, "O 1s shift, eV": {"HSE06": 1.21, "r²SCAN": 1.22, "PBEsol": 1.07}, "parts_of_PBEsol's_shift_eV": {"initial_state": 0.17, "final_state": 0.9}, "change_eV": {"HSE06": 1.96, "r²SCAN": 1.94, "PBEsol": 1.74}, "parts_of_PBEsol's_change_eV": {"initial_state": 0.85, "final_state": 0.89}}, {"atom": "O61", "which": "bonded to the added H", "place": "3.8 Å into the amorphous In₂O₃ from interface 1", "bonds_angstrom": {"H252": 1.007, "In7": 2.178, "In5": 2.243, "In51": 2.284}, "iao_charge": -0.76, "O 1s shift, eV": {"HSE06": 1.01, "r²SCAN": 1.02, "PBEsol": 0.91}, "parts_of_PBEsol's_shift_eV": {"initial_state": 0.29, "final_state": 0.62}, "change_eV": {"HSE06": 1.74, "r²SCAN": 1.73, "PBEsol": 1.57}, "parts_of_PBEsol's_change_eV": {"initial_state": 0.78, "final_state": 0.79}}, {"atom": "In21", "which": "3.8 Å from the defect's centre", "place": "2.1 Å into the amorphous In₂O₃ from interface 1", "bonds_angstrom": {"O225": 2.116, "O89": 2.131, "O104": 2.132, "O220": 2.198, "O130": 2.224, "O113": 2.233}, "iao_charge": 1.2, "In 3d shift, eV": {"HSE06": -0.29, "r²SCAN": -0.27, "PBEsol": -0.23}, "parts_of_PBEsol's_shift_eV": {"initial_state": -0.3, "final_state": 0.07}, "change_eV": {"HSE06": 0.24, "r²SCAN": 0.23, "PBEsol": 0.22}, "parts_of_PBEsol's_change_eV": {"initial_state": 0.18, "final_state": 0.04}}], "near_atoms_angstrom": {"H251": [0.36, -0.37, -0.37], "O111": [0.06, -0.62, -1.25], "H252": [1.16, 1.31, 0.33], "H253": [-1.73, -0.85, -0.33], "O107": [0.74, 0.72, 1.71], "O130": [0.05, -2.0, 1.2], "O61": [1.33, 1.87, -0.49], "O220": [-2.39, -1.11, 0.33], "In51": [0.47, 1.12, -2.47], "Hf139": [-0.44, -0.51, 2.77], "O87": [2.61, -1.15, 0.19], "In44": [0.54, -2.79, -0.71], "In5": [0.19, 3.76, -0.09], "In15": [3.13, -1.18, -1.78], "In3": [-3.62, 0.42, 1.09], "In21": [-1.9, -3.06, 1.21], "In24": [1.81, 2.19, 2.63], "O104": [-1.23, -3.82, -0.67], "In47": [4.11, 0.09, 1.01], "O226": [-3.67, -0.41, -2.14], "O84": [3.56, 2.12, 1.26], "In7": [3.29, 2.73, -0.85], "O202": [1.3, 3.93, 1.59]}, "PBEsol's initial-state changes of the near atoms' lines, with no hole, eV": {"O111 1s": 0.68, "O107 1s": -0.19, "O130 1s": -0.05, "O61 1s": 0.78, "O220 1s": 0.85, "In51 3d": -0.01, "Hf139 4f": -0.26, "O87 1s": -0.24, "In44 3d": 0.22, "In5 3d": 0.14, "In15 3d": -0.04, "In3 3d": 0.29, "In21 3d": 0.18, "In24 3d": -0.05, "O104 1s": 0.26, "In47 3d": 0.03, "O226 1s": 0.03, "O84 1s": 0.01, "In7 3d": 0.01, "O202 1s": 0.22}}], "agreement_of_the_functionals_on_the_changes": {"margin": 0.1, "all methods": {"on_each_atom's_sign": {"agree": 11, "disagree": 0, "too_close_to_tell": 1}, "on_each_pair's_order": {"agree": 63, "disagree": 0, "too_close_to_tell": 3}}, "r²SCAN against HSE06": {"on_each_atom's_sign": {"agree": 12, "disagree": 0}, "on_each_pair's_order": {"agree": 63, "disagree": 0, "too_close_to_tell": 3}, "mean_difference": -0.0308, "mean_absolute_difference_as_percent_of_the_mean_size": 2.1, "mean_absolute_difference_in_changes_between_atoms_as_percent_of_their_mean_size": 2.7}, "PBEsol against HSE06": {"on_each_atom's_sign": {"agree": 11, "disagree": 0, "too_close_to_tell": 1}, "on_each_pair's_order": {"agree": 63, "disagree": 0, "too_close_to_tell": 3}, "mean_difference": -0.143, "mean_absolute_difference_as_percent_of_the_mean_size": 9.5, "mean_absolute_difference_in_changes_between_atoms_as_percent_of_their_mean_size": 9.5}}, "median minutes for one hole on 32 CPUs, with each functional starting from the last one's orbitals": {"PBEsol": 7.5, "r²SCAN": 6.8, "HSE06": 53.0}, "run_times": ["single points of the ground state in VASP, in PBEsol, then r²SCAN, then HSE06, 4 runs (250 to 252 atoms): 4,264 to 6,265 s each on 32 vCPUs (AMD EPYC, Intel Xeon).", "single points with a core hole in VASP, in PBEsol, then r²SCAN, then HSE06, 25 runs (250 to 252 atoms): 2,906 to 7,631 s each on 32 vCPUs (AMD EPYC, Intel Xeon)."]}